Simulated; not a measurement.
{"formula": "Ca2NiAuN", "space_group": "P4/mmm", "property": "optical response and colour of a metal", "method": {"name": "r²SCAN", "program": "dft", "known_error": "In our tests on 21 metals, its reflectance near 633 nm missed the measured one by 4 percentage points in the median, but by 19 to 28 in copper, TiN and AuAl₂, and in an earlier test by 38 in VN."}, "notes": ["The spectrum is that of independent particles, without local fields or spin–orbit coupling. The free electrons' damping isn't calculated, but taken as 0.1 eV. The transitions between bands are smeared by 0.1 eV, and their lifetimes, which would smooth peaks and dips, are left out.", "A reflectance is a flat surface's at normal incidence, and the colour is that of its mirror reflection in daylight. They and ε are means over polarisations. The film is free-standing and has that mean ε, and the sunlight is AM1.5G. The sphere is far smaller than the wavelength, and a value for a range is a mean over photon energy.", "r²SCAN puts the filled d bands of Au too high, so any transitions from them begin too low, in a true metal by some tenths of an eV. These are the figures of the magnetic order that is given, and can change much with that order. The plasma energy and colour can be far off if the moments are false.", "The lowest plasmon is taken as the first energy at which ε₁ rises through zero with an ε₂ under 2, or under 5 if that zero is sharp. The strongest peak of energy loss can lie far higher. Over 8 eV ε₁ often grazes zero, so the plasmon can be many eV wide, and another zero could have counted. Its energy hasn't been tested against measurement."], "caution": "The crystal's structure or ground state is in some doubt; see the notes after the results.", "values": {"unscreened_plasma_energy_of_free_electrons_eV": 3.6, "least_unscreened_plasma_energy_over_polarisations_eV": 2.71, "polarisation_of_plasmon_and_onset": "along c", "lowest_plasmon_eV": 8.35, "interband_onset_eV": null, "reflectance_percent": {"450 nm": 43, "550 nm": 51, "633 nm": 52, "650 nm": 52}, "permittivity_at_633_nm": {"ε1": 2.6, "ε2": 12}, "interband_ε2": {"0.5 eV": 40, "0.75 eV": 24, "1 eV": 13, "1.25 eV": 10, "1.5 eV": 11, "2 eV": 12, "3 eV": 7.4, "5 eV": 4.6}, "colour_CIELAB": {"L*": 77, "a*": -3, "b*": 8, "C*": 8}, "sunlight_absorbed_by_an_opaque_piece_percent": 48, "daylight_through_a_10_nm_film_percent": 35, "width_of_hyperbolic_range_eV": 0.0, "absorption_of_a_small_sphere_in_water_um2_per_um3": {"400 to 700 nm": 27, "700 to 1350 nm": 5.8}, "mean_interband_ε2_from_800_to_2500_nm": 17}, "structure": {"cell": {"a": 4.987, "c": 3.596}, "sites": [["Ca", "2e", 0, 0.5, 0.5], ["Ni", "1a", 0, 0, 0], ["Au", "1c", 0.5, 0.5, 0], ["N", "1b", 0, 0, 0.5]], "relaxed_in": "r²SCAN", "starting_structure": "a calculated one from the Alexandria database"}, "ground_state": {"method": "r²SCAN", "program": "dft", "energy_above_hull_meV_per_atom": 23, "magnetic_order": "antiferromagnetic"}, "notes_on_the_results": {"notes": ["The free electrons' plasma energy is 3.60 eV (2.7 across c and 4.9 along c). The plasmon is given for light polarised along c, where the crystal conducts best. That polarisation's ε₁ first rises through zero at 2.94 eV, but with an ε₂ of 3.0 that is too damped to count as a plasmon. With such a loss a zero counts only if its width is under a fifth of its energy, and this one's width is 0.60 eV. The lowest zero that is sharp, or has little loss, is the plasmon at 8.35 eV.", "Up to 8 eV, the mean ε₂ of the transitions between bands has local peaks of 12 at 2.2 eV, 5.3 at 5.3 eV and 3.8 at 7.2 eV. For light polarised along c, the ε₂ of the transitions between bands is already over 1 at 0.3 eV, the lowest energy that is looked at, so no onset is given. A clear window, in which it stays under 1 just above the plasmon, is looked for only where the plasmon lies under 5 eV.", "At 633 nm, by axis, ε is 7.8 + 15i across c and −7.7 + 6.2i along c. Depending on the polarisation, it reflects 44% across c and 68% along c, a contrast of 24 points.", "Between 0.5 and 5 eV, a small sphere of it in water absorbs with its most prominent peak at 3.68 eV, where its cross-section for each volume is 63 μm² per μm³ and ε is −1.1 + 4.0i for the polarisation that absorbs most. The sphere's plasmon needs ε₁ near −3.5 and a small ε₂.", "From 0.82 eV to 2.39 eV, ε₁ is negative for one polarisation and positive for another, and that is the widest of several such stretches. But to count as hyperbolic it has to be larger in size than ε₂ in both, and no such range is 0.05 eV wide. Within that stretch it comes nearest at 1.20 eV, where ε is 9.1 + 9.3i across c and −28 + 14i along c.", "The remaining notes are on the crystal's structure and ground state.", "Only some starts reach its moments, and DFT often gives such a metal moments that the real one lacks, so this one's may not be real."]}, "run_times": {"this_property": ["r²SCAN single point with independent-particle optics (10 atoms, 504 k-points, 252-point k-mesh for the optics, 147 bands, k·p interpolation between the k-points, spin-polarised): 65 s on 16 vCPUs (AMD EPYC)."]}}